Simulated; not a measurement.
{"formula": "Mn3Ge", "space_group": "Pm-3m", "property": "vacancy", "of": {"defect": "Ge vacancy", "ends_as": "Mn on Ge's site beside a vacancy of Mn", "charge": 0}, "method": {"name": "r²SCAN supercell, relaxed in a fixed cell", "program": "dft", "known_error": "In 25 pure metals the vacancy's energy was 0.3 eV from the measured one on average and up to 1.1 eV off; no alloy or metallic compound was checked, and of magnetic compounds only two oxides, whose O vacancies were 0.3 and 0.9 eV too high."}, "notes": ["It is in an antiferromagnetic supercell of 64 atoms that repeats every 10.7 Å.", "In the compound the chemical potential of Ge is at most its element's, and wherever it is lower, the vacancy costs less by as much.", "The remaining notes are on the crystal's structure and ground state.", "A real form can lie above another if it is made at high pressure or temperature. DFT can also misrank two forms, as r²SCAN puts rutile above anatase, and hcp Co above bcc.", "A non-collinear magnetic order, of which none was calculated, may be lower.", "r²SCAN can give a metal moments that are too large, or that the real one lacks, and can choose the wrong order.", "r²SCAN's large moments on Mn made several metals' volumes over 5% too large in our tests."], "caution": "The crystal's structure or ground state is in some doubt; see the notes after the results.", "structure": {"cell": {"a": 3.809}, "sites": [["Mn", "3c", 0, 0.5, 0.5], ["Ge", "1a", 0, 0, 0]], "relaxed_in": "r²SCAN", "starting_structure": "a calculated one from the Materials Project"}, "values": {"formation_energy_with_its_atom_put_in_its_element_eV": 2.14, "the_same_with_no_atom_moved_eV": 3.14, "element_as": "Ge (space group Fd-3m)", "change_of_net_moment_muB": 0.1}, "ground_state": {"method": "r²SCAN", "program": "dft", "energy_above_hull_meV_per_atom": 21, "magnetic_order": "antiferromagnetic"}, "notes_on_the_results": {"notes": ["Relaxing moves the nearest atoms: 12 Mn by between 2.64 Å inwards and 0.07 Å outwards. One Mn atom moves into the empty site and leaves its own, so the defect is an antisite beside a vacancy of Mn. The distances that shorten by 0.4 Å or more, to under 3.6 Å, are 4 Mn–Mn from 4.64 to 2.65 Å, 1 Mn–Mn from 5.37 to 2.62 Å, 1 Mn–Mn from 3.75 to 2.65 Å and 1 Mn–Mn from 3.84 to 2.80 Å.", "A learned potential (PET-OMat) gave DFT its first guess. It also pushed the atoms around this vacancy to look for other minima, and found two low ones. One of those led DFT to the form that counts. Such a search can miss a still lower one. Also relaxed: the same site from another pushed guess, 0.41 eV higher (its largest move is Mn's 2.68 Å and its shortest new contact is Mn–Mn at 2.62 Å); the same site from the undistorted crystal, 0.95 eV higher (its largest move is Mn's 0.05 Å). That comparison is only on the relaxation's coarser k-points.", "The remaining notes are on the crystal's structure and ground state.", "Another structure of this formula, one from our own calculations in space group I4/mmm, lies 15 meV per atom below the crystal.", "In its magnetic order, a distortion strains the crystal by up to 1.4% and shifts atoms by up to 0.07 Å, which is averaged out in the structure that is given."]}, "run_times": {"this_property": ["The learned potential PET-OMat, relaxations of a supercell with a vacancy (63 atoms, 1 defect position): 39 s on 16 vCPUs (Intel Xeon).", "r²SCAN relaxation in a fixed cell, 4 runs (16 k-points, spin-polarised): from 2.0 min (63 atoms, 6 steps) to 3.4 min (63 atoms, 7 steps) on 16 vCPUs (AMD EPYC), summing to 10 min.", "r²SCAN single point, 2 runs (spin-polarised): 18 s (8 atoms, 1,536 k-points) and 2.3 min (63 atoms, 16 k-points) on 16 vCPUs (AMD EPYC).", "r²SCAN single point (8 atoms, 128 k-points, spin-polarised): 8 s on 4 vCPUs (AMD EPYC).", "r²SCAN single point (63 atoms, 192 k-points, spin-polarised): 6.6 min on 32 vCPUs (AMD EPYC).", "Together these used 7.1 vCPU-hours.", "Its runs, timed or not, include those on the perfect crystal, but not any shared ones behind its element's energy."]}}